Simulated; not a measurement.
{"formula": "FeI2", "space_group": "P-3m1", "property": "relaxed structure and ground state", "method": {"name": "BEEF-vdW", "program": "VASP 6.6.1", "in_general": "The crystal is relaxed with density functional theory in VASP, a plane-wave PAW code, using BEEF-vdW, a nonlocal van der Waals functional that was trained on molecules, solids and surfaces, with spin. DFT starts from a learned potential's guess (PET-MAD or PET-OMat) where that lies near the starting structure, and from the starting structure too where the guess goes far. A few collinear magnetic orders are tried wherever a moment survives, and the relaxation keeps the starting symmetry unless such an order lowers it. All this is at 0 K, for perfectly ordered crystals, without zero-point energy, spin–orbit coupling or a Hubbard U. VASP gives the energies, forces and stresses, and our own optimiser moves the atoms and the cell, with the stress corrected for the finite cutoff.", "caveats": ["Spin–orbit coupling, which is left out, may narrow or close this gap. In our tests on 207 iodides, pooled over methods from PBE and r²SCAN to hybrids and G₀W₀, it took 0.2 eV off the gap in the median, and up to 0.5."]}, "caution": "Some of these results are doubtful; see the notes after them.", "values": {"volume_Å3_per_atom": 35.21, "density_g_per_cm3": 4.87, "formation_energy_eV_per_atom": -0.135, "band_gap_eV": 0.41, "least_direct_gap_eV": 0.46, "magnetic_order": "antiferromagnetic", "net_spin_moment_μB_per_formula_unit": 0.0, "largest_atomic_spin_moment_μB": 3.43}, "structure": {"cell": {"a": 4.129, "c": 7.154}, "sites": [["Fe", "1a", 0, 0, 0], ["I", "2d", "1/3", "2/3", 0.2247]], "relaxed_in": "BEEF-vdW", "starting_structure": "a calculated one from the Materials Project", "before_relaxation": {"space_group": "P-3m1", "cell": {"a": 4.038, "c": 7.041}, "sites": [["Fe", "1a", 0, 0, 0], ["I", "2d", "1/3", "2/3", 0.2272]]}}, "measured": ["Measured at an unlisted temperature: a = 4.040 Å and c = 6.750 Å (Wyckoff, Crystal Structures, volume 1, 1963; COD 9009103). The relaxed volume is 10.7% larger. Only the cell is compared, since that entry's coordinates are uncertain."], "notes_on_the_results": {"notes": ["Relaxed FeI₂: space group P-3m1, 3 atoms in the primitive cell, 35.21 Å³ per atom, 4.87 g/cm³", "Neighbours: Fe has 6 I at 2.88 Å [FeI₆ octahedron]. I has 3 Fe at 2.88 Å.", "The strongest bonds, judged by their lengths, form layers, and the shortest contact between those is I–I at 4.60 Å.", "Formation energy: −0.135 eV per atom, from ferromagnetic bcc Fe (space group Im-3m) and solid I₂ (space group Cmce).", "Magnetism: undecided, since the states that were compared may fill their orbitals differently. The results here are for the one that ends lowest, which is antiferromagnetic, with no net moment. Spins are opposed in 2/3 of the Fe–Fe pairs at 4.13 Å. The spins form alternating (100) layers, 3.6 Å apart. The moments within atomic spheres, whose radii are about 0.4 of each atom's shortest bond and so grow with it, are Fe ±3.43 μB.", "This is the lowest state found from 12 collinear starts. On the structure relaxed from parallel spins, rougher runs with fewer k-points give the states these energies in meV per Fe, by the share of Fe–Fe pairs that are opposed: this order (2/3 at 4.08 Å, 2/3 at 7.08 Å and none at 7.22 Å), −7.7; none at 4.08 Å, none at 7.08 Å and all at 7.22 Å, −3.6; 1/3 at 4.08 Å, 2/3 at 7.08 Å and all at 7.22 Å, −1.0; parallel, 0. With each relaxed and with the full k-points, this state lies 22 meV per Fe below parallel spins. The list leaves out further states, from +37 up. In the list, the states at −3.6, −1.0 and 0 are metals.", "The starting symmetry leaves electrons in a partly filled degenerate level, which this order's lower symmetry splits. Parallel spins weren't found with it split alike, so the difference between the two isn't a coupling of spins alone, and isn't counted as one.", "This order strains the crystal by up to 1.5%, which is averaged out in the structure above. Before that averaging, Fe has 6 I (2 at 2.84 and 4 at 2.89 Å).", "Band gap (BEEF-vdW): 0.41 eV, indirect. The least direct gap is 0.46 eV. That is in the zone of the magnetic cell, which is twice as large as the crystal's primitive cell and folds its bands. Spin–orbit coupling, which is left out, may narrow or close this gap. In our tests on 207 iodides, pooled over methods from PBE and r²SCAN to hybrids and G₀W₀, it took 0.2 eV off the gap in the median, and up to 0.5."]}, "run_times": {"this_calculation": ["VASP, BEEF-vdW single point, 17 runs (light settings): from 21 s (3 atoms, 196 k-points) to 5.7 min (6 atoms, 72 k-points, spin-polarised) on 16 vCPUs, summing to 40 min.", "The learned potential PET-OMat, finite-difference Hessian to precondition DFT's relaxation, 5 runs: from 7 s (6 atoms) to 11 s (3 atoms) on 4 vCPUs (AMD EPYC), summing to 42 s.", "VASP, BEEF-vdW relaxation, 5 runs (spin-polarised): from 1.8 min (3 atoms, 243 k-points, 3 steps) to 58 min (6 atoms, 768 k-points, 10 steps) on 16 vCPUs (Intel Xeon), summing to 77 min.", "VASP, BEEF-vdW single point with band energies (6 atoms, 48 k-points, bands at 202 k-points, spin-polarised): 5.2 min on 16 vCPUs (AMD EPYC).", "Together these used 33 vCPU-hours."]}}